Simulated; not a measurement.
{"formula": "Ag6SiO4(SeO4)", "space_group": "I4_1/amd", "property": "point defect", "of": {"defect": "P on Si's site"}, "method": {"name": "r²SCAN supercell at one k-point, searched from several starting structures in PBEsol, corrected for its size, and set against HSE06's band edges", "program": "VASP 6.6.1, with our DFT code for the band edges and the permittivity, and pydefect 0.10.1 for the correction", "known_error": "Twenty donors' levels were 0.15 eV from measured ones on average, but the seven deeper than 0.1 eV were 0.4 off and the worst 1.4; formation energies were 0.5 eV off for Schottky and Frenkel pairs, nearly all in halides, and a like calculation of neutral oxygen vacancies was 0.8 eV off; those tests had no host whose gap r²SCAN closes."}, "notes": ["Only the nearest neighbours are listed, so longer bonds may be left out.", "The remaining notes are on the crystal's structure and ground state.", "r²SCAN puts Cu's and Ag's filled d levels too high, so such a compound's gap is typically 0.8 to 1.5 eV too narrow, and can close."], "caution": "Some of these results are doubtful; see the notes after them.", "values": {"host_band_gap_eV": 0.81, "stable_charges": [1, 0], "further_charges_may_be_stable": true, "transition_levels": [{"charges": "+1/0", "above_valence_band_eV": null, "below_conduction_band_eV": null}], "formation_energy_with_fermi_level_at_valence_band_top_eV": {"+1": -0.2, "0": null}, "formation_energy_with_fermi_level_in_mid_gap_eV": 0.21, "growth_for_these_energies": {"chemical_potentials_from_elements_at_0_K_eV": {"P": -7.94, "Si": -8.12}, "in_equilibrium_with": ["solid Ag₃O from the Materials Project", "solid SiO₂ from the Materials Project", "solid Ag₃PO₄ (structure by analogy)", "solid Ag₂SeO₃ from the Materials Project"]}}, "structure": {"origin_choice": 2, "cell": {"a": 7.024, "c": 18.122}, "sites": [["Ag", "8e", 0, 0.25, 0.111], ["Ag", "16f", 0.2022, 0, 0], ["Si", "4a", 0, 0.75, 0.125], ["Se", "4b", 0, 0.25, 0.375], ["O", "16h", 0, 0.057, 0.4268], ["O", "16h", 0, 0.0577, 0.8231]], "relaxed_in": "r²SCAN", "starting_structure": "a guess, made by putting other elements into another crystal's structure, and relaxing or resizing it with learned potentials"}, "ground_state": {"method": "r²SCAN", "program": "our DFT code", "energy_above_hull_meV_per_atom": 0, "magnetic_order": "none"}, "notes_on_the_results": {"notes": ["Charges from +1 to −1 were calculated, in a supercell of 64 atoms whose images lie 9.9 Å apart. There, at one mean-value k-point, away from Γ, VASP relaxed nine defect structures with PBEsol, and then, with r²SCAN, the best at each charge that the defect held. A relaxation stops, often at its first step in the second functional, once it is predicted to gain under 4 meV more in the first or 8 meV in the second, and that gain is counted. One that runs out of steps may have up to 50 meV left. The size correction (after Kumagai and Oba) uses a static permittivity of 8.2 to 9.0 by axis, from our DFT code's perturbation theory with r²SCAN. That functional gives this crystal next to no gap, so the permittivity is a rough one, from a coarse k-mesh that avoids the points of high symmetry.", "Aligned by the mean electrostatic potential, HSE06's valence-band top lies 0.68 eV below r²SCAN's, and its conduction-band bottom 0.12 eV above r²SCAN's, whose gap is 0.01 eV with the supercell's settings. Since its bands meet or nearly do, r²SCAN's edges needn't be the same states as HSE06's, so whatever rests on them is rough. Unless it is said below, a deep level stays put while those edges move, so its depth changes by that edge's shift.", "The level (+1/0) isn't settled: at a charge of 0, not every starting structure settled in the search for a distortion that traps its electron. It isn't known whether the defect can turn negative.", "At a charge of +1, it has 4 O at 1.56 Å, where Si had 4 O at 1.65 Å.", "By these energies the crystal can't form from O₂ at 1000 K and 1 bar (−1.10 eV for O), so the growth that needs the least of that gas is taken, whether or not it is the best.", "At a charge of −1 the extra electrons spread widely from each of the search's usual starting structures that settled in PBEsol, whose conduction band lies too low. So three distorted starting structures were relaxed again at a k-point where that band lies 0.59 eV higher. None gave a settled structure with those electrons localised in the gap. A DX centre isn't ruled out.", "These further numbers aren't settled. A state at a charge of 0 isn't counted, since some of the charge is in a band. If it is counted, then by r²SCAN's own states, at +1 and 0, (+1/0) lies 0.11 eV inside the conduction band. A carrier in a wide orbital is counted from its band edge there, and moves with it from r²SCAN to HSE06. The energy of so spread an electron depends on the cell. At its one k-point, the perfect crystal's lowest empty level lies 0.41 eV above the conduction-band bottom.", "These numbers aren't settled, and are only for information. With the Fermi level at the valence-band top, the formation energy came out at 0.46 eV or less at a charge of 0. A bound isn't a run's energy, but that of the next charge with a weakly bound carrier added.", "With the Fermi level less than 0.20 eV above the valence-band top its energy is below zero, so it would form until it had pushed the Fermi level back."]}, "run_times": {"this_property": ["Our DFT code, r²SCAN single point (32 atoms, 32 k-points): 19 s on 4 vCPUs (AMD EPYC).", "Our DFT code, HSE06 single point, 2 runs (32 atoms, 32 k-points): 2.8 to 3.0 min each on 16 vCPUs (AMD EPYC).", "Our DFT code, HSE06 single point with band energies (32 atoms, 32 k-points, bands at 3 k-points): 2.7 min on 32 vCPUs (AMD EPYC).", "Our DFT code, r²SCAN single point with band energies (32 atoms, 75 k-points, bands at 4 k-points): 11 s on 16 vCPUs (AMD EPYC).", "Our DFT code, r²SCAN DFPT permittivity and Born charges with their ground state (32 atoms, 3×3×3 k-mesh): 12 min on 16 vCPUs (AMD EPYC).", "Our DFT code, r²SCAN DFPT Γ-point phonons with their ground state (32 atoms, 3×3×3 k-mesh): 43 min on 16 vCPUs (AMD EPYC).", "pydefect, finite-size charge corrections, 8 runs: 2 to 3 s each on 4 vCPUs (AMD EPYC), summing to 20 s.", "Its runs, timed or not, include those on the perfect crystal, and any on an element, but not those behind its hull of competing phases."]}}